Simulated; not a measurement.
{"formula": "C12H12Cl4N2O2Pu", "space_group": "P-1", "property": "electric field gradients and quadrupole couplings", "method": {"name": "r²SCAN+rVV10", "program": "dft", "known_error": "In our tests on 74 crystals, none a known magnet or with a U, 83 quadrupole couplings lay typically 10% from the measured ones, but small ones can be far off, and in four salts with nearly degenerate d orbitals Fe's Mössbauer splittings were mostly 1.6 to 3 times too large."}, "notes": ["The gradients are for atoms at rest. Vzz is the tensor's principal value of largest size. A coupling is the size of eQVzz/h, for the isotope's tabulated quadrupole moment Q (Stone, IAEA, INDC(NDS)-0833, 2021). A site's number counts its element's sites in the structure's order.", "Spin–orbit coupling is left out, which can move the gradients at and beside Pu. In our tests it moved some heavy elements' by next to nothing, and Bi's in Bi₂Se₃ by over half.", "The gradients are those of the magnetic state, whose order, uneven filling of the orbitals or slight distortion can give a site a gradient or an asymmetry that the structure's symmetry forbids. Where it makes a site's atoms differ, the largest is given. An NQR line leaves out the hyperfine field of that order, which would split it.", "Our tests had no ²H, and no ¹⁴N in a molecule. Where water or a CH₃, NH₃ or NH₄ group turns, a measured coupling is an average, and can be far smaller.", "The remaining notes are on the crystal's structure and ground state.", "A partly filled 5f shell has several states in r²SCAN, and a calculation can end in one that is up to 0.1 eV per atom above the lowest, with another gap and another ranking of the magnetic orders.", "r²SCAN puts the filled 5f levels of plutonium too high and the empty ones too low, so the real gap may be much wider than r²SCAN's.", "r²SCAN+rVV10 can choose the wrong magnetic order, or give one to a crystal that really has none."], "caution": "Some of these results are doubtful; see the notes after them.", "structure": {"cell": {"a": 6.848, "b": 8.126, "c": 8.227, "alpha": 80.94, "beta": 74.99, "gamma": 65.7}, "sites": [["N", "2i", 0.44, 0.3105, 0.7614], ["H", "2i", 0.1045, 0.7751, 0.5366], ["H", "2i", 0.1502, 0.3211, 0.416], ["H", "2i", 0.2654, 0.5284, 0.9113], ["H", "2i", 0.3332, 0.2499, 0.8197], ["H", "2i", 0.3839, 0.9023, 0.3934], ["H", "2i", 0.4686, 0.3233, 0.2171], ["Pu", "1a", 0, 0, 0], ["C", "2i", 0.0999, 0.458, 0.4514], ["C", "2i", 0.2374, 0.7039, 0.4364], ["C", "2i", 0.2589, 0.5399, 0.3838], ["C", "2i", 0.39, 0.7765, 0.3605], ["C", "2i", 0.409, 0.4695, 0.8134], ["C", "2i", 0.4429, 0.452, 0.2588], ["O", "2i", 0.2184, 0.8007, 0.0357], ["Cl", "2i", 0.1577, 0.2011, 0.113], ["Cl", "2i", 0.237, 0.0359, 0.6956]], "relaxed_in": "r²SCAN+rVV10", "starting_structure": "a measured one from the Crystallography Open Database"}, "values": {"sites": {"N": {"Vzz_1e21_V_per_m2": 1.74, "asymmetry": 0.78, "isotope": "14N", "quadrupole_coupling_size_MHz": 0.861, "highest_NQR_line_MHz": 0.814}, "H1": {"Vzz_1e21_V_per_m2": 2.82, "asymmetry": 0.07, "isotope": "2H", "quadrupole_coupling_size_MHz": 0.195, "highest_NQR_line_MHz": 0.149}, "H2": {"Vzz_1e21_V_per_m2": 2.78, "asymmetry": 0.09, "isotope": "2H", "quadrupole_coupling_size_MHz": 0.192, "highest_NQR_line_MHz": 0.148}, "H3": {"Vzz_1e21_V_per_m2": 2.77, "asymmetry": 0.08, "isotope": "2H", "quadrupole_coupling_size_MHz": 0.191, "highest_NQR_line_MHz": 0.147}, "H4": {"Vzz_1e21_V_per_m2": 3.07, "asymmetry": 0.14, "isotope": "2H", "quadrupole_coupling_size_MHz": 0.212, "highest_NQR_line_MHz": 0.166}, "H5": {"Vzz_1e21_V_per_m2": 2.77, "asymmetry": 0.07, "isotope": "2H", "quadrupole_coupling_size_MHz": 0.191, "highest_NQR_line_MHz": 0.147}, "H6": {"Vzz_1e21_V_per_m2": 2.78, "asymmetry": 0.07, "isotope": "2H", "quadrupole_coupling_size_MHz": 0.192, "highest_NQR_line_MHz": 0.147}, "Pu": {"Vzz_1e21_V_per_m2": null}, "C1": {"Vzz_1e21_V_per_m2": 3.29, "asymmetry": 0.44}, "C2": {"Vzz_1e21_V_per_m2": 3.08, "asymmetry": 0.19}, "C3": {"Vzz_1e21_V_per_m2": 3.88, "asymmetry": 0.12}, "C4": {"Vzz_1e21_V_per_m2": -3.61, "asymmetry": 0.72}, "C5": {"Vzz_1e21_V_per_m2": -3.49, "asymmetry": 0.74}, "C6": {"Vzz_1e21_V_per_m2": 3.14, "asymmetry": 0.21}, "O": {"Vzz_1e21_V_per_m2": 2.31, "asymmetry": 0.02, "isotope": "17O", "quadrupole_coupling_size_MHz": 1.43, "highest_NQR_line_MHz": 0.428}, "Cl1": {"Vzz_1e21_V_per_m2": -5.48, "asymmetry": 0.87, "Vzz_axis": "at 84° to the line to its nearest atom, an H", "isotope": "35Cl", "quadrupole_coupling_size_MHz": 10.8, "highest_NQR_line_MHz": 6.05}, "Cl2": {"Vzz_1e21_V_per_m2": -5.76, "asymmetry": 0.87, "Vzz_axis": "at 87° to the line to its nearest atom, an H", "isotope": "35Cl", "quadrupole_coupling_size_MHz": 11.4, "highest_NQR_line_MHz": 6.37}}}, "ground_state": {"method": "r²SCAN+rVV10", "program": "dft", "energy_above_hull_meV_per_atom": 230, "magnetic_order": "ferromagnetic", "kind_of_order_is_decided_in_this_method": false}, "notes_on_the_results": {"notes": ["In 10²¹ V/m², Vzz comes out as +116 (asymmetry 0.08) at Pu. That isn't given as a value, since the f shell may be partly filled, and this calculation can't be relied on for which of its orbitals are filled.", "By Löwdin's projections, Cl1's p orbital along the axis of Vzz holds 1.91 electrons, and the two across it 1.80 each on average; Cl2's p orbital along the axis of Vzz holds 1.90 electrons, and the two across it 1.80 each on average. These counts move charge from anions to cations, so they compare only between sites with like neighbours, and to about 0.03 electron. In our tests an imbalance of under 0.2 electron followed the gradient poorly.", "Where the asymmetry is near 1, Vzz's sign and axis say little.", "The remaining notes are on the crystal's structure and ground state.", "The ground state's moments on plutonium are the spins alone, without the orbital moments that spin–orbit coupling brings. The real moments on plutonium, and their order, may be quite different, or they may vanish.", "The magnetic order is undecided, since the lowest states are too close to rank with confidence."]}, "run_times": {"this_property": ["r²SCAN+rVV10 single point with electric field gradients (33 atoms, 120 k-points, spin-polarised): 1.8 min on 16 vCPUs (AMD EPYC).", "r²SCAN+rVV10 single point (33 atoms, 120 k-points, spin-polarised): 2.8 min on 16 vCPUs (Intel Xeon).", "Together these used 74 vCPU-minutes."]}}